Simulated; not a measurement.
{"formula": "LaCuMgSe3", "space_group": "P2_1/m", "property": "Seebeck coefficient against doping and temperature", "of": {"carriers": "holes"}, "method": {"name": "Boltzmann equation at a constant relaxation time, on HSE06's bands with spin–orbit coupling, as our own script fitted them to its levels and r²SCAN's", "program": "The DFT code and BoltzTraP2 26.3.1", "known_error": "In our tests on 16 doped crystals with gaps under 1 eV in r²SCAN, it missed 66 measured coefficients by 20 μV/K in the median, and nine in ten by under 70. Our checks add no k-points between the lines that a note describes, so a value can occasionally be off by several times what they show, above all where many bands cross near an edge, as in a supercell."}, "notes": ["Each mass is that of one parabolic band with as many holes and the same conductivity or Seebeck coefficient.", "While one sign of carrier conducts, the coefficient depends on how the relaxation time changes with energy, and not on its length. The second set of values has scattering in proportion to the density of states, which in doped crystals missed measurements by more, nearly always falling short, and sometimes had the wrong sign.", "The highest power factor is sought among the dopings of 10¹⁷ to 10²¹ per cm³ that give the coefficient the carriers' own sign, and leave the Fermi level within 0.5 eV of the gap.", "Doping only moves the Fermi level in the static crystal's bands, which is crude at 10²¹ per cm³. Phonon drag and polarons are left out, and whether the crystal can be so doped or so heated isn't calculated.", "The remaining notes are on the crystal's structure and ground state.", "r²SCAN puts Cu's and Ag's filled d levels too high, so such a compound's gap is typically 0.6 to 1.1 eV too narrow, and can close."], "caution": "Some of these results are doubtful; see the notes after them.", "structure": {"cell": {"a": 8.068, "b": 4.011, "c": 8.76, "beta": 103.18}, "sites": [["La", "2e", 0.1872, 0.25, 0.2431], ["Cu", "2e", 0.0754, 0.25, 0.577], ["Mg", "2e", 0.6607, 0.25, 0.1537], ["Se", "2e", 0.1022, 0.25, 0.8629], ["Se", "2e", 0.5688, 0.25, 0.8414], ["Se", "2e", 0.7611, 0.25, 0.478]], "relaxed_in": "r²SCAN", "starting_structure": "a calculated one from the Alexandria database"}, "values": {"net_doping_per_cm3": [1e+18, 1e+19, 1e+20, 1e+21], "seebeck_coefficient_microvolt_per_K": {"300 K": [533, 338, 163, 31], "600 K": [629, 431, 238, 70], "900 K": [676, 478, 282, 104]}, "seebeck_coefficient_with_scattering_by_density_of_states_microvolt_per_K": {"300 K": [459, 264, 102, 28], "600 K": [570, 373, 188, 44], "900 K": [626, 429, 237, 66]}, "seebeck_coefficient_by_axis_microvolt_per_K": {"best conducting": {"300 K": [540, 345, 170, 29], "600 K": [634, 436, 242, 60], "900 K": [674, 476, 279, 90]}, "second": {"300 K": [514, 319, 139, 38], "600 K": [602, 404, 212, 150], "900 K": [679, 483, 294, 182]}, "third": {"300 K": [486, 289, 104, 105], "600 K": [607, 411, 232, 97], "900 K": [713, 517, 326, 138]}}, "conductivity_over_relaxation_time_1e18_per_ohm_m_s": {"300 K": [0.031, 0.3, 2.8, 19], "600 K": [0.025, 0.25, 2.4, 18], "900 K": [0.021, 0.21, 2.1, 17]}, "conductivity_over_relaxation_time_by_axis_1e18_per_ohm_m_s": {"best conducting": {"300 K": [0.073, 0.72, 6.8, 52], "600 K": [0.062, 0.62, 6.1, 46], "900 K": [0.054, 0.54, 5.3, 41]}, "second": {"300 K": [0.014, 0.14, 1.2, 3.6], "600 K": [0.0093, 0.092, 0.84, 5.5], "900 K": [0.0074, 0.074, 0.71, 6.8]}, "third": {"300 K": [0.005, 0.048, 0.35, 1.1], "600 K": [0.0028, 0.028, 0.24, 1.7], "900 K": [0.0025, 0.025, 0.24, 1.9]}}, "undoped_seebeck_coefficient_microvolt_per_K": {"900 K": -373}, "undoped_seebeck_coefficient_with_scattering_by_density_of_states_microvolt_per_K": {"900 K": -754}, "undoped_seebeck_coefficient_by_axis_microvolt_per_K": {"best conducting": {"900 K": 6}, "second": {"900 K": -797}, "third": {"900 K": -694}}, "undoped_conductivity_over_relaxation_time_1e18_per_ohm_m_s": {"900 K": 0.0006}, "undoped_conductivity_over_relaxation_time_by_axis_1e18_per_ohm_m_s": {"best conducting": {"900 K": 0.00093}, "second": {"900 K": 0.00069}, "third": {"900 K": 0.00018}}, "undoped_carriers_of_each_sign_per_cm3": {"900 K": 8200000000000000.0}, "fermi_level_below_the_valence_band_top_eV": {"300 K": [-0.09, -0.03, 0.04, 0.21], "600 K": [-0.25, -0.13, 0.0, 0.21], "900 K": [-0.43, -0.25, -0.07, 0.19]}, "conductivity_mass_in_electron_masses": {"300 K": [0.92, 0.93, 1.0, 1.5], "600 K": [1.1, 1.1, 1.2, 1.6], "900 K": [1.3, 1.3, 1.4, 1.7]}, "seebeck_mass_in_electron_masses": {"300 K": [1.4, 1.4, 1.5, 1.0], "600 K": [1.4, 1.4, 1.4, 1.2], "900 K": [1.4, 1.4, 1.4, 1.3]}, "highest_power_factor_over_relaxation_time_1e10_W_per_m_K2_s": {"300 K": 7.6, "600 K": 16, "900 K": 22}, "doping_at_that_power_factor_per_cm3": {"300 K": 2e+20, "600 K": 3e+20, "900 K": 4e+20}, "seebeck_coefficient_at_that_power_factor_microvolt_per_K": {"300 K": 136, "600 K": 166, "900 K": 173}, "gap_of_these_bands_eV": 1.49}, "ground_state": {"method": "r²SCAN", "program": "dft", "energy_above_hull_meV_per_atom": 12, "magnetic_order": "none"}, "notes_on_the_results": {"notes": ["The bands are r²SCAN's, corrected by a fit to HSE06's own levels at 38 k-points. Near the edges the fit misses a point that is left out of it by about 5 meV, on average.", "The bands have a gap of 1.49 eV, against a gap of 0.99 eV in r²SCAN with spin–orbit coupling. HSE06 places f bands only roughly, so these results would be unreliable if the narrow f bands of La lay near a band edge, which this calculation doesn't tell.", "Within 0.3 eV of their top, the valence bands have maxima at Γ (one valley) and at Γ (one valley, 0.24 eV lower).", "The sums count the calculated bands' states within 1.2 eV of the band edges, with BoltzTraP2's limit on the Fermi function's argument (fd._FD_XMAX) set to 60. For the second set, our script finds the mean squared velocity at each energy in bins of 0.005 meV, on up to eight randomly shifted k-meshes.", "BoltzTraP2 interpolated the bands from 396 k-points that symmetry leaves distinct, and misses further points near the edges by about 1 meV. The crystal's lattice planes lie up to 8.5 Å apart, so each k-point near a band edge was put on a line of 12 across the zone, at right angles to those planes. As a check, the sums were repeated with lines of half as many, and with a Fourier series that is smoother from one line to the next, each time with other random shifts. That changes the given tables of Seebeck coefficients and conductivities by 1% or less, with a coefficient's size taken as at least 86 μV/K and at most 500.", "The undoped values hang on the gap, and the coefficient above all on the assumption that electrons and holes have the same relaxation time. At 900 K they hold only for a perfect crystal, since a real one's defects can outnumber so few carriers. At 300 and 600 K so few carriers cross the gap that they aren't given.", "The values without an axis are for grains of all orientations side by side. In so low a symmetry the axes are the conductivity's principal ones, which are found anew at each doping and temperature. It can conduct under 5% as well along the third as it does at best, so the coefficient there is of little use, and a few carriers of the other sign can set it."]}, "run_times": {"this_property": ["r²SCAN+SOC single point with band energies, 6 runs (12 atoms, 36 k-points): from 10 s (bands at 8 k-points) to 49 s (bands at 48 k-points) on 16 vCPUs, summing to 2.9 min.", "Gaussian-process model of a hybrid's correction to the bands, 3 runs: 1 to 2 s each on 4 vCPUs (AMD EPYC), summing to 5 s.", "HSE06+SOC single point with band energies, 3 runs (12 atoms, 18 k-points, light settings): from 77 s to 2.7 min (both of those: bands at 9 k-points) on 32 vCPUs (Intel Xeon), summing to 5.4 min.", "r²SCAN+SOC single point with band energies, 3 runs (12 atoms, 36 k-points, bands at 68 k-points): 46 to 58 s each on 16 vCPUs (Intel Xeon), summing to 2.6 min.", "BoltzTraP2, band interpolation and Boltzmann transport, 3 runs (12 atoms, 8 bands): from 9 s (286 irreducible k-points) to 12 s (396 irreducible k-points) on 4 vCPUs (AMD EPYC), summing to 32 s.", "BoltzTraP2, band interpolation and search for valleys (12 atoms, 8 bands, 198 irreducible k-points): 3 s on 4 vCPUs (AMD EPYC).", "Together these used 4.4 vCPU-hours."]}}